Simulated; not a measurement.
{"subject": "A step of wet etching: the Si–O bond of Si(OSiH₃)(OH)F–OSiH₃, attacked in water by F⁻, with 3 further water molecules", "context": "The cluster is a free molecule that stands for one site of SiO₂, with no lattice to hold it. The etchant is met in ammonium fluoride and buffered HF. Clusters and etchants are crossed systematically, so this needn't be a workable etch, and one step's rate isn't a film's etch rate.", "cluster_smiles": "O[Si:1](F)(O[SiH3])[O:2][SiH3]", "etchant_smiles": "[F-:3]", "numbered_atoms": "1 is the centre, 2 leaves it, and 3 or an atom like it attacks. Protons on N, O, S and halogens are free to move, so the names are of the starting forms.", "total_charge": -1, "method": {"search": "A learned potential (OrbMol-v2), with a correction for the solvent that we fitted to DFT, searched at random for the complexes, intermediates and saddles, with protons passing directly or by way of the other molecules. It kept only paths on which the named etchant breaks the named bond, though a water may bind the centre too, and which leave the cluster's other bonds whole. So an attack by another of the molecules, on another bond or on a capping group may be faster. Most of that search ran on a quicker network that we taught to copy the potential, which then refined the lowest. All structures are closed shells, so no path by way of radicals, or of the solid's own electrons and holes, was searched.", "structures_and_vibrations": "B3LYP-D4 in PySCF, in a C-PCM continuum of water with SMD's radii (but at least 2 Å for metals), then converged the lowest candidates, followed each saddle downhill to both its ends by relaxations in short steps, and gave the vibrations, by differences of its forces. Its basis is def2-SVP on H to F, and def2-TZVP on heavier atoms without the main groups' f functions, with diffuse functions on N, chalcogens and halogens. Every structure, vibration and energy here is from DFT or beyond. ", "energies": "Final energies are single points by PySCF, in the def2-TZVPD basis with density fitting, in SMD's continuum of water at 25 °C, with SMD18's radii for Br and I and at least 2 Å for each metal. Elements past Kr have def2's scalar-relativistic core potentials, and there is no other relativity, no spin–orbit coupling and no counterpoise correction. The second continuum is C-PCM, with 1.2 times the van der Waals radii (1.32 Å for H, and at least 2.4 Å for metals) and no surface tensions. The values in a vacuum are on the same structures. There most ions with two or more negative charges don't bind their last electrons, which only the basis holds in. CCSD(T) is a composite estimate of its basis limit in a vacuum, with ωB97M-V's solvation energy added: Hartree–Fock in quadruple zeta, MP2's correlation extrapolated from triple and quadruple zeta (both by PySCF), and Psi4's DLPNO-CCSD(T) less its local MP2 in triple zeta, with its normal cut-offs, but for a tight one on pairs and looser ones on triples. The bases are jun-cc-pV(n+d)Z for H, B to F and Al to Cl, cc-pwCVnZ for the d block, and aug-cc-pwCVnZ less its highest diffuse shell for the heavier p block, with core potentials from Cu on. The d block's outer cores and the heavier p block's d shells are correlated, and other cores are frozen. On 14 small reactions of ours, the local approximation was 0.014 eV (0.6% of their mean size) from canonical CCSD(T) on average, and at most 0.04 eV (3%), and bound every complex a little too weakly.", "charges_and_bond_orders": "Charges, Wiberg's bond orders (both in intrinsic atomic orbitals) and frontier levels are ωB97M-V's in SMD. Atoms are numbered by their lines in that point's own structure, and angles are in degrees.", "free_energies": "A free energy adds to each method's energy the zero-point and thermal terms of a rigid rotor and harmonic oscillator, with Grimme's free-rotor entropy for soft modes, at 1 mol/L. Each state is the lowest arrangement that was found for it, with no symmetry number or entropy of conformers, so values are for one bond. Changes of conformer and of hydrogen bonds, the moves of protons away from an intermediate's centre or within the reactants' and products' complexes, and a metal's uptake of water are all taken to be fast.", "barriers_and_rates": "The barrier is the largest rise in free energy along the path, from the separate reactants, their complex, or any intermediate that is reached before that rise's top. B3LYP-D4, with estimated thermal terms, judges which minima off the path are so reached. But where such a minimum seemed deep enough to raise the barrier, and its way in lay within about 30 kJ/mol of that top, ωB97M-V at 25 °C settles it for all methods. Every method's barrier is along the path that is lowest by ωB97M-V, which needn't be its own lowest. Rates are Eyring's, with no tunnelling or recrossing. The continuum is that of pure water at 25 °C at every temperature, which is a rough stand-in for a hot or concentrated bath, and its own entropy is counted in the energy. Bringing molecules together costs a gas's entropy here, so a barrier from the separate reactants probably grows too fast with temperature, by roughly 15 kJ/mol in 100 K, and these rates give no reliable activation energy."}, "known_errors": "These calculations missed their check against measurements, in every method. On 31 measured rates of molecules in water, ωB97M-V's barriers are 13 kJ/mol (17%) off on average, which is over a hundredfold in rate. It orders 49 of 53 clearly different pairs of molecules' rates rightly, but its differences are about as far off as the measured ones are large. Against 19 etch rates of Si, Ge and their compounds, each taken as one site's barrier, it's 27 kJ/mol (30%) off, and orders only 16 of 21 clear pairs rightly, so it doesn't predict selectivities. Its 22 activation energies are 30 kJ/mol (51%) too low on average. No molecule tested an oxidation, fluoride's attack on Si, or any bond of Si or Ge but Si–O, and nothing tested HfO₂, ZrO₂, a low-k film or any III–V compound but AlN. For Si–O bonds, ωB97M-V's barriers are 13 kJ/mol (19%) too high on average for four methylsiloxanes with H₃O⁺ and OH⁻, but 30 (30%) too low against six etch rates of silica. In our own tests, three new searches in place of the one, with an earlier and less thorough way of following them up, moved 102 barriers by 4 kJ/mol (6%) on average, 13 of them by over 10, and by at most 26. Converging and vibrating the structures again in a triple-zeta basis on every atom moved 21 smaller cases' barriers by 1.2 kJ/mol (1.4%) on average, and by at most 4. The forces leave out the grid's response. Adding it, on a finer grid, moved 34 structures' free energies by 0.3 kJ/mol on average (0.4% of a typical barrier), and by at most 3.", "separate_reactants": {"about": "The zero of every level is the cluster alone at 1 mol/L, and the etchant together with its waters at 1 mol/L, each in the continuum.", "cluster": {"centre": "Si2", "centre's_charge": 2.02, "centre's_neighbours": [{"atoms": "Si2–O6", "group": "O(Si), which leaves", "length_ang": 1.603, "bond_order": 0.75, "charge": -1.02, "hydrogen_bonds_accepted": 0}, {"atoms": "Si2–O1", "group": "OH", "length_ang": 1.622, "bond_order": 0.77, "charge": -0.91, "hydrogen_bonds_accepted": 0, "angle_from_the_leaving_atom": 109}, {"atoms": "Si2–F3", "group": "F", "length_ang": 1.608, "bond_order": 0.62, "charge": -0.58, "hydrogen_bonds_accepted": 0, "angle_from_the_leaving_atom": 107}, {"atoms": "Si2–O4", "group": "O(Si)", "length_ang": 1.606, "bond_order": 0.75, "charge": -1.02, "hydrogen_bonds_accepted": 0, "angle_from_the_leaving_atom": 113}], "highest_filled_eV": -11.228, "lowest_empty_eV": 0.647}, "etchant_with_its_waters": {"molecules": "F⁻ + 3 H₂O", "highest_filled_eV": -11.043, "imaginary_modes_counted_as_real_per_cm": ["44i"]}}, "mechanism": "associative: the centre takes a new group, and the bond breaks afterwards", "lowest_path_found": [{"point": "the reactants' complex", "molecules": "Si₃H₇O₃F + F⁻ + 3 H₂O", "free_energy_at_25_C_kJ_per_mol": {"ωB97M-V": 16.3, "PBE0-D3(BJ)": 13.4, "r²SCAN-D4": 8.3, "LC-ωPBE-D3(BJ)": 19.6, "CCSD(T)": 21.8, "ωB97M-V in C-PCM": 16.5}, "energy_without_thermal_terms_by_ωB97M-V_kJ_per_mol": -56.5, "centre": "Si2", "centre's_charge": 1.99, "centre's_neighbours": [{"atoms": "Si2–O6", "group": "O(Si), which leaves", "length_ang": 1.617, "bond_order": 0.72, "charge": -1.02, "hydrogen_bonds_accepted": 0}, {"atoms": "Si2–O1", "group": "OH", "length_ang": 1.601, "bond_order": 0.84, "charge": -0.96, "hydrogen_bonds_accepted": 0, "angle_from_the_leaving_atom": 115}, {"atoms": "Si2–F3", "group": "F", "length_ang": 1.613, "bond_order": 0.61, "charge": -0.59, "hydrogen_bonds_accepted": 0, "angle_from_the_leaving_atom": 107}, {"atoms": "Si2–O4", "group": "O(Si)", "length_ang": 1.614, "bond_order": 0.73, "charge": -1.02, "hydrogen_bonds_accepted": 0, "angle_from_the_leaving_atom": 109}], "imaginary_modes_counted_as_real_per_cm": ["12i"]}, {"point": "saddle 1", "what": "Between the two ends of its descents, Si2–F8 forms.", "unstable_mode_per_cm": "147i", "that_mode_mostly_changes": ["Si2–F8"], "free_energy_at_25_C_kJ_per_mol": {"ωB97M-V": 25.1, "PBE0-D3(BJ)": 33.8, "r²SCAN-D4": 20.5, "LC-ωPBE-D3(BJ)": 37.3, "CCSD(T)": 35.2, "ωB97M-V in C-PCM": 24.7}, "energy_without_thermal_terms_by_ωB97M-V_kJ_per_mol": -57.1, "centre": "Si2", "centre's_charge": 1.96, "centre's_neighbours": [{"atoms": "Si2–O6", "group": "O(Si), which leaves", "length_ang": 1.627, "bond_order": 0.72, "charge": -1.02, "hydrogen_bonds_accepted": 0}, {"atoms": "Si2–O1", "group": "OH", "length_ang": 1.62, "bond_order": 0.8, "charge": -0.92, "hydrogen_bonds_accepted": 0, "angle_from_the_leaving_atom": 119}, {"atoms": "Si2–F3", "group": "F", "length_ang": 1.643, "bond_order": 0.56, "charge": -0.62, "hydrogen_bonds_accepted": 0, "angle_from_the_leaving_atom": 99}, {"atoms": "Si2–O4", "group": "O(Si)", "length_ang": 1.628, "bond_order": 0.72, "charge": -1.02, "hydrogen_bonds_accepted": 0, "angle_from_the_leaving_atom": 116}, {"atoms": "Si2–F8", "group": "F", "length_ang": 2.369, "bond_order": 0.15, "charge": -0.66, "hydrogen_bonds_accepted": 2, "angle_from_the_leaving_atom": 81}], "other_imaginary_modes_counted_as_real_per_cm": ["14i"]}, {"point": "intermediate 1", "what": "an adduct", "molecules": "Si₃H₇O₃F₂⁻ + 3 H₂O", "free_energy_at_25_C_kJ_per_mol": {"ωB97M-V": 0.0, "PBE0-D3(BJ)": 8.3, "r²SCAN-D4": -1.6, "LC-ωPBE-D3(BJ)": 9.8, "CCSD(T)": 4.5, "ωB97M-V in C-PCM": -4.4}, "energy_without_thermal_terms_by_ωB97M-V_kJ_per_mol": -78.7, "centre": "Si2", "centre's_charge": 1.94, "centre's_neighbours": [{"atoms": "Si2–O6", "group": "O(Si), which leaves", "length_ang": 1.679, "bond_order": 0.65, "charge": -1.0, "hydrogen_bonds_accepted": 1}, {"atoms": "Si2–O1", "group": "OH", "length_ang": 1.68, "bond_order": 0.69, "charge": -0.88, "hydrogen_bonds_accepted": 1, "angle_from_the_leaving_atom": 121}, {"atoms": "Si2–F3", "group": "F", "length_ang": 1.755, "bond_order": 0.45, "charge": -0.64, "hydrogen_bonds_accepted": 0, "angle_from_the_leaving_atom": 90}, {"atoms": "Si2–O4", "group": "O(Si)", "length_ang": 1.664, "bond_order": 0.68, "charge": -1.02, "hydrogen_bonds_accepted": 0, "angle_from_the_leaving_atom": 118}, {"atoms": "Si2–F8", "group": "F", "length_ang": 1.69, "bond_order": 0.5, "charge": -0.65, "hydrogen_bonds_accepted": 0, "angle_from_the_leaving_atom": 91}]}, {"point": "saddle 2", "what": "Between the two ends of its descents, Si2–O6 breaks.", "unstable_mode_per_cm": "74i", "that_mode_mostly_changes": ["Si2–O6"], "free_energy_at_25_C_kJ_per_mol": {"ωB97M-V": 69.4, "PBE0-D3(BJ)": 69.0, "r²SCAN-D4": 55.7, "LC-ωPBE-D3(BJ)": 80.0, "CCSD(T)": 75.4, "ωB97M-V in C-PCM": 61.9}, "energy_without_thermal_terms_by_ωB97M-V_kJ_per_mol": -9.2, "centre": "Si2", "centre's_charge": 2.03, "centre's_neighbours": [{"atoms": "Si2–O6", "group": "O(Si), which leaves", "length_ang": 2.722, "bond_order": 0.1, "charge": -1.04, "hydrogen_bonds_accepted": 2}, {"atoms": "Si2–O1", "group": "OH", "length_ang": 1.601, "bond_order": 0.84, "charge": -0.93, "hydrogen_bonds_accepted": 0, "angle_from_the_leaving_atom": 80}, {"atoms": "Si2–F3", "group": "F", "length_ang": 1.622, "bond_order": 0.6, "charge": -0.6, "hydrogen_bonds_accepted": 0, "angle_from_the_leaving_atom": 176}, {"atoms": "Si2–O4", "group": "O(Si)", "length_ang": 1.604, "bond_order": 0.74, "charge": -1.01, "hydrogen_bonds_accepted": 0, "angle_from_the_leaving_atom": 78}, {"atoms": "Si2–F8", "group": "F", "length_ang": 1.605, "bond_order": 0.62, "charge": -0.57, "hydrogen_bonds_accepted": 0, "angle_from_the_leaving_atom": 76}]}, {"point": "the products' complex", "molecules": "Si₂H₅O₃F₂⁻ + SiH₄O + 2 H₂O", "free_energy_at_25_C_kJ_per_mol": {"ωB97M-V": 12.7, "PBE0-D3(BJ)": 21.2, "r²SCAN-D4": 10.5, "LC-ωPBE-D3(BJ)": 22.7, "CCSD(T)": 18.4, "ωB97M-V in C-PCM": 12.1}, "energy_without_thermal_terms_by_ωB97M-V_kJ_per_mol": -73.3, "centre": "Si2", "centre's_charge": 1.94, "centre's_neighbours": [{"atoms": "Si2–O6", "group": "OH(Si), which leaves", "length_ang": 3.648, "bond_order": 0, "charge": -0.9, "hydrogen_bonds_accepted": 1}, {"atoms": "Si2–O1", "group": "OH", "length_ang": 1.671, "bond_order": 0.72, "charge": -0.92, "hydrogen_bonds_accepted": 0}, {"atoms": "Si2–F3", "group": "F", "length_ang": 1.706, "bond_order": 0.48, "charge": -0.64, "hydrogen_bonds_accepted": 0}, {"atoms": "Si2–O4", "group": "O(Si)", "length_ang": 1.686, "bond_order": 0.62, "charge": -1.0, "hydrogen_bonds_accepted": 1}, {"atoms": "Si2–F8", "group": "F", "length_ang": 1.73, "bond_order": 0.48, "charge": -0.64, "hydrogen_bonds_accepted": 0}, {"atoms": "Si2–O10", "group": "OH", "length_ang": 1.681, "bond_order": 0.68, "charge": -0.89, "hydrogen_bonds_accepted": 1}]}], "barrier": {"at_25_C_kJ_per_mol": {"ωB97M-V": 69.5, "PBE0-D3(BJ)": 69.0, "r²SCAN-D4": 57.3, "LC-ωPBE-D3(BJ)": 80.0, "CCSD(T)": 75.4, "ωB97M-V in C-PCM": 66.4}, "range_over_the_methods_kJ_per_mol": 22.7, "that_range_as_percent_of_ωB97M-V's_barrier": 33, "by_ωB97M-V_it_runs": "from intermediate 1 to saddle 2", "its_parts_by_ωB97M-V_kJ_per_mol": {"energy_in_a_vacuum": 47.4, "the_continuum": 22.2, "zero_point_energy": -4.5, "thermal_enthalpy": -2.9, "minus_T_times_entropy": 7.3}, "the_same_rise_by_the_structures'_B3LYP-D4_kJ_per_mol": 59.3}, "rates": [{"celsius": 25, "barrier_by_ωB97M-V_kJ_per_mol": 69.5, "log10_of_the_rate_per_second_with_1_mol_per_L_of_etchant": {"ωB97M-V": 0.6, "PBE0-D3(BJ)": 0.7, "r²SCAN-D4": 2.8, "LC-ωPBE-D3(BJ)": -1.2, "CCSD(T)": -0.4, "ωB97M-V in C-PCM": 1.2}, "log10_of_the_dilute_rate_constant_from_the_separate_reactants_by_ωB97M-V_L_per_mol_s": 0.6}, {"celsius": 80, "barrier_by_ωB97M-V_kJ_per_mol": 82.0, "log10_of_the_rate_per_second_with_1_mol_per_L_of_etchant": {"ωB97M-V": 0.7, "PBE0-D3(BJ)": 0.8, "r²SCAN-D4": 2.8, "LC-ωPBE-D3(BJ)": -0.8, "CCSD(T)": -0.2, "ωB97M-V in C-PCM": 1.8}}], "net_reaction": {"about": "That bond's reaction with the neutral reagent, between separate molecules in the continuum with no explicit water, each at 1 mol/L but for water, which is pure. Against eight measured equilibria, ωB97M-V's net reactions are 28 kJ/mol (109%) too favourable for the four in which HF replaces a borate's OH, and 6 (47%) off on average for the rest. Against the NBS tables (Wagman et al., J. Phys. Chem. Ref. Data 11, Suppl. 2, 1982), ωB97M-V in SMD hydrates a lone HF 14 kJ/mol (43%) too weakly, and a water 4 kJ/mol (16%) too strongly, which by itself makes the side with HF too high.", "smiles": "F + O[Si](F)(O[SiH3])O[SiH3] >> O[SiH3] + O[Si](F)(F)O[SiH3]", "free_energy_at_25_C_kJ_per_mol": {"ωB97M-V": -22.4, "PBE0-D3(BJ)": -20.1, "r²SCAN-D4": -25.7, "LC-ωPBE-D3(BJ)": -18.1, "CCSD(T)": -21.5, "ωB97M-V in C-PCM": -19.5}, "energy_without_thermal_terms_by_ωB97M-V_kJ_per_mol": -17.9}, "other_saddles_or_held_points": {"about": "These are the structures' own B3LYP-D4 energies, with no thermal terms, above the reactants' complex. None is on the paths above.", "list": [{"between": ["intermediate 1", "an adduct"], "is_a_saddle": true, "energy_kJ_per_mol": 39.3, "changing_bonds_ang": ["Si–O 2.43"]}, {"between": ["the products' complex", "an adduct"], "is_a_saddle": true, "energy_kJ_per_mol": 84.4, "changing_bonds_ang": ["Si–O 1.82", "O–H 1.46", "O–H 1.15", "O–H 1.05", "O–H 1.46", "O–H 1.27", "O–H 1.05"]}]}, "starts_in_the_search": 9339, "series": ["Si(OSiH₃)–OSiH₃, with OH or F on the centre, in which what changes is the number of F groups on the centre", "Si(OSiH₃)(OH)F–OSiH₃ with each etchant"], "structures_ang": {"the separate cluster": ["O -0.036 1.935 1.683", "Si -0.696 0.693 0.876", "F -2.232 0.541 1.327", "O 0.033 -0.699 1.204", "Si 0.593 -2.206 0.819", "O -0.705 1.048 -0.687", "Si 0.006 1.162 -2.175", "H 0.151 1.854 2.631", "H -0.295 -3.216 1.436", "H 1.966 -2.336 1.355", "H 0.599 -2.362 -0.654", "H 0.377 2.574 -2.418", "H -0.974 0.709 -3.186", "H 1.213 0.304 -2.208"], "the reactants' complex": ["O -0.461 1.472 1.862", "Si -1.468 0.713 0.877", "F -2.910 1.388 1.138", "O -1.620 -0.861 1.200", "Si -1.867 -2.397 0.651", "O -1.142 0.894 -0.697", "Si -0.906 1.857 -2.014", "F 1.910 0.835 1.976", "O 1.802 -1.793 1.463", "O 1.494 -1.261 -1.329", "O 2.560 1.134 -0.527", "H 0.535 1.206 1.923", "H -3.324 -2.637 0.518", "H -1.291 -3.337 1.637", "H -1.214 -2.570 -0.668", "H -2.167 2.562 -2.344", "H 0.160 2.847 -1.727", "H -0.499 0.988 -3.140", "H 1.851 -0.841 1.723", "H 1.670 -1.751 0.493", "H 1.815 -0.344 -1.140", "H 0.542 -1.167 -1.486", "H 2.331 1.084 0.442", "H 2.201 1.980 -0.832"], "saddle 1": ["O -1.447 -0.588 1.568", "Si -1.802 -0.300 0.014", "F -3.417 -0.586 0.111", "O -1.851 1.238 -0.517", "Si -0.970 2.387 -1.301", "O -1.415 -1.417 -1.105", "Si -0.254 -1.867 -2.182", "F 0.519 0.132 -0.174", "O 0.885 -0.538 2.990", "O 1.566 1.758 1.592", "O 2.270 -1.545 0.806", "H -0.540 -0.541 1.959", "H -0.253 1.832 -2.470", "H -0.022 3.063 -0.388", "H -1.948 3.395 -1.781", "H 0.231 -0.723 -2.985", "H 0.879 -2.542 -1.511", "H -0.901 -2.843 -3.094", "H 1.444 -1.082 2.390", "H 1.146 0.377 2.742", "H 1.146 1.221 0.866", "H 1.026 2.559 1.659", "H 1.612 -0.955 0.347", "H 2.096 -2.435 0.466"], "intermediate 1": ["O 1.444 -0.596 -1.136", "Si 0.117 -0.864 -0.141", "F -0.818 -1.331 -1.551", "O -0.157 -2.355 0.546", "Si -0.994 -3.690 0.071", "O -0.988 0.362 0.167", "Si -2.410 0.764 -0.580", "F 1.050 -0.377 1.182", "O 3.181 1.466 -0.710", "O -0.276 2.285 2.036", "O 1.610 3.533 0.351", "H 1.271 -0.761 -2.074", "H -0.854 -4.690 1.158", "H -0.444 -4.271 -1.178", "H -2.436 -3.396 -0.118", "H -2.193 1.197 -1.980", "H -2.964 1.904 0.190", "H -3.381 -0.354 -0.542", "H 2.580 0.692 -0.844", "H 3.840 1.161 -0.068", "H -0.480 1.518 1.454", "H 0.174 1.902 2.803", "H 2.157 2.794 0.002", "H 0.970 3.105 0.961"], "saddle 2": ["O -1.991 -1.261 -0.380", "Si -2.091 -0.018 0.624", "F -3.695 0.201 0.723", "O -1.556 1.422 0.163", "Si -0.849 2.875 0.487", "O 0.604 -0.401 0.633", "Si 1.408 0.018 1.959", "F -1.755 -0.343 2.160", "O 1.019 0.438 -1.790", "O 1.221 -2.019 -2.943", "O 0.203 -2.715 -0.404", "H -1.175 -1.845 -0.444", "H -1.112 3.255 1.894", "H 0.607 2.803 0.244", "H -1.457 3.871 -0.426", "H 2.838 0.373 1.685", "H 1.447 -1.071 2.987", "H 0.826 1.211 2.650", "H 0.851 0.168 -0.826", "H 0.195 0.849 -2.087", "H 1.192 -1.090 -2.592", "H 2.161 -2.207 -3.082", "H 0.587 -2.637 -1.305", "H 0.523 -1.878 0.069"], "the products' complex": ["O 2.530 -1.841 1.667", "Si 1.108 -1.179 1.093", "F 0.479 -2.754 0.903", "O 0.924 -0.873 -0.555", "Si 0.485 -1.860 -1.810", "O 0.216 1.710 -0.947", "Si 0.424 2.877 0.214", "F 1.738 0.421 1.288", "O -2.692 -0.903 0.765", "O -0.194 -0.805 2.088", "O -2.314 0.713 -1.511", "H 3.194 -1.177 1.901", "H 1.422 -3.002 -1.938", "H -0.899 -2.363 -1.664", "H 0.567 -1.027 -3.034", "H -0.225 2.512 1.497", "H -0.251 4.078 -0.337", "H 1.854 3.190 0.443", "H -1.448 1.154 -1.355", "H -0.163 0.101 2.430", "H -1.827 -0.890 1.227", "H -2.957 1.437 -1.563", "H -2.562 -0.331 -0.024", "H 0.591 0.809 -0.778"]}, "run_times": ["search by a learned potential (OrbMol-v2) plus a model of solvation (24 atoms): 1,079 s on 32 vCPUs (Intel Xeon).", "convergence of saddles, with the descents to their ends, by B3LYP-D4 in C-PCM water, in PySCF, 4 runs (24 atoms): 627 to 1,200 s each on 8 vCPUs (AMD EPYC).", "relaxation of the lowest candidates by B3LYP-D4 in C-PCM water, in PySCF, 3 runs (24 atoms): 302 to 1,006 s each on 8 vCPUs (AMD EPYC).", "vibrations by B3LYP-D4 in C-PCM water, in PySCF, 6 runs (14 to 24 atoms): 130 to 1,015 s each on 16 vCPUs (AMD EPYC, Intel Xeon).", "search by a learned potential (OrbMol-v2) plus a model of solvation, 2 runs (10 to 14 atoms): 109 to 170 s each on 16 vCPUs (AMD EPYC, Intel Xeon).", "relaxation of the lowest candidates by B3LYP-D4 in C-PCM water, in PySCF, 5 runs (2 to 14 atoms): 12 to 327 s each on 4 vCPUs (AMD EPYC, Intel Xeon).", "vibrations by B3LYP-D4 in C-PCM water, in PySCF, 4 runs (2 to 10 atoms): 7 to 150 s each on 4 vCPUs (AMD EPYC, Intel Xeon).", "search by a learned potential (OrbMol-v2) plus a model of solvation, 3 runs (2 to 10 atoms): 11 to 237 s each on 4 vCPUs (AMD EPYC, Intel Xeon).", "def2-TZVPD single points in PySCF, in four functionals in SMD water, and in ωB97M-V also in C-PCM and a vacuum, 10 runs (2 to 24 atoms): 11 to 980 s each on 4 vCPUs (AMD EPYC, Intel Xeon)."]}